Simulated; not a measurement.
{"formula": "C16H14I2N2", "space_group": "P2_1/c", "property": "band gap", "method": {"name": "HSE06, without phonons or spin–orbit coupling, but for the values that name the coupling", "program": "dft", "known_error": ""}, "notes": ["HSE06's band edges were sought on its k-mesh, at points where the ground state's bands lie at or near their edges, and where its own levels pointed to a narrower gap. So a place that symmetry doesn't fix is usually taken from those bands, and is only rough.", "The change that spin–orbit coupling makes to the gap is from HSE06 made self-consistent with it.", "Coordinates of k are in the reciprocal axes of the conventional cell."], "values": {"band_gap_eV": 3.89, "gap_type": "indirect", "valence_top_at": "zone-boundary point k = (0.5, 0.5, 0)", "conduction_bottom_at": "Γ", "least_direct_gap_eV": 3.95, "least_direct_gap_at": "near k = (0.22, 0, −0.5)", "band_gap_with_spin_orbit_eV": 3.84, "gap_type_with_spin_orbit": "direct, or nearly so", "least_direct_gap_with_spin_orbit_eV": 3.84}, "structure": {"cell": {"a": 12.008, "b": 4.559, "c": 14.465, "beta": 94.99}, "sites": [["C", "4e", 0.0513, 0.0738, 0.0255], ["C", "4e", 0.175, 0.7379, 0.6093], ["C", "4e", 0.2641, 0.5433, 0.1221], ["C", "4e", 0.2935, 0.0949, 0.7074], ["C", "4e", 0.3233, 0.0337, 0.5464], ["C", "4e", 0.3778, 0.1946, 0.2158], ["C", "4e", 0.4089, 0.2368, 0.555], ["C", "4e", 0.4361, 0.1259, 0.1398], ["H", "4e", 0.0304, 0.1482, 0.0943], ["H", "4e", 0.073, 0.2669, 0.9856], ["H", "4e", 0.1352, 0.6721, 0.6716], ["H", "4e", 0.3003, -0.0731, 0.4806], ["H", "4e", 0.398, 0.0832, 0.2813], ["H", "4e", 0.4542, 0.2119, -0.0045], ["H", "4e", 0.5022, 0.536, 0.6476], ["N", "4e", 0.1437, 0.6294, 0.5302], ["I", "4e", 0.2197, 0.5143, 0.3304]], "relaxed_in": "r²SCAN+rVV10", "starting_structure": "a measured one from the Crystallography Open Database"}, "ground_state": {"method": "r²SCAN+rVV10", "program": "dft", "energy_above_hull_meV_per_atom": 288, "band_gap_eV": 3.1, "band_gap_with_spin_orbit_eV": 3.02, "magnetic_order": "none"}, "run_times": {"this_property": ["HSE06 single point with band energies (68 atoms, 8 k-points, bands at 8 k-points): 32 s on 32 vCPUs (Intel Xeon).", "HSE06 single point with band energies (68 atoms, 6 k-points, bands at 3 k-points): 32 s on 16 vCPUs (Intel Xeon).", "HSE06+SOC single point with band energies (68 atoms, 6 k-points, bands at 3 k-points): 3.2 min on 32 vCPUs (Intel Xeon).", "Together these used 2.1 vCPU-hours."]}}